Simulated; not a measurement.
{"series": "dissociative adsorption, as the site's atoms change (reaction: NH₃(g) → NH₂* + H*; crystal: Ge; face: (001)-2×1; cover of the other sites: none; site: the two atoms of one dimer)", "what_changes": "the site's atoms", "about": "These values are gathered from the members' own records, and the series may have further members that aren't given here. A pair of members is compared in the methods that have both. The methods disagree on it if two put it in opposite orders, each by more than any stated margin, and it's otherwise too close to tell if one is within that margin. Signs are counted likewise. A percentage is null where the mean size is within the margin. Agreement between methods doesn't show that they're right.", "quantities": [{"quantity": "the barrier from the lowest earlier minimum on the surface to the saddle, in eV", "methods_and_checks": ["Plane-wave PAW DFT on slabs in the DFT code, with no zero-point terms. A learned potential proposed the structures, r²SCAN+rVV10 converged them, and any other method is a single point on those. This sort of step missed our check against measurements. Against 3 measured activation energies of hydrides' and HCl's sticking on Si(001) and Ge(001), with zero-point terms added and the lowest of our mechanisms for each, r²SCAN+rVV10 was off by 0.33 eV on average (98% of their mean size), and too low in each. On the same structures the error was 0.26 eV (77%) in HSE06-D3(BJ), 0.21 eV (62%) in rev-vdW-DF2, 0.19 eV (57%) in RPBE. An apparent activation energy of sticking is only a rough measure of the saddle's energy from the gas. RPBE has no dispersion term, so can put a state that dispersion binds, as it does a large adsorbed molecule, far too high. The methods' agreement is therefore also counted without it."], "members": [{"member": "at the two atoms of one dimer (bare Ge and bare Ge)", "r²SCAN+rVV10": 1.32, "HSE06-D3(BJ)": 1.44, "rev-vdW-DF2": 1.34, "RPBE": 1.4}, {"member": "at the two atoms of one dimer (bare Ge and bare Sn)", "r²SCAN+rVV10": 1.76, "HSE06-D3(BJ)": 1.89, "rev-vdW-DF2": 1.75, "RPBE": 1.81}], "agreement": {"margin": 0.03, "all methods but RPBE": {"on_each_member's_sign": {"agree": 2, "disagree": 0}, "on_each_pair's_order": {"agree": 1, "disagree": 0}}, "all methods": {"on_each_member's_sign": {"agree": 2, "disagree": 0}, "on_each_pair's_order": {"agree": 1, "disagree": 0}}, "HSE06-D3(BJ) against r²SCAN+rVV10": {"on_each_member's_sign": {"agree": 2, "disagree": 0}, "on_each_pair's_order": {"agree": 1, "disagree": 0}, "mean_difference": 0.125, "mean_absolute_difference_as_percent_of_the_mean_size": 8.1, "mean_absolute_difference_in_changes_between_members_as_percent_of_their_mean_size": 2.3}, "rev-vdW-DF2 against r²SCAN+rVV10": {"on_each_member's_sign": {"agree": 2, "disagree": 0}, "on_each_pair's_order": {"agree": 1, "disagree": 0}, "mean_difference": 0.005, "mean_absolute_difference_as_percent_of_the_mean_size": 1.0, "mean_absolute_difference_in_changes_between_members_as_percent_of_their_mean_size": 6.8}, "RPBE against r²SCAN+rVV10": {"on_each_member's_sign": {"agree": 2, "disagree": 0}, "on_each_pair's_order": {"agree": 1, "disagree": 0}, "mean_difference": 0.065, "mean_absolute_difference_as_percent_of_the_mean_size": 4.2, "mean_absolute_difference_in_changes_between_members_as_percent_of_their_mean_size": 6.8}}}, {"quantity": "the largest rise on the whole way from the reactants to the products, any desorption included, in eV", "methods_and_checks": ["Plane-wave PAW DFT on slabs in the DFT code, with no zero-point terms. A learned potential proposed the structures, r²SCAN+rVV10 converged them, and any other method is a single point on those. This sort of step missed our check against measurements. Against 3 measured activation energies of hydrides' and HCl's sticking on Si(001) and Ge(001), with zero-point terms added and the lowest of our mechanisms for each, r²SCAN+rVV10 was off by 0.33 eV on average (98% of their mean size), and too low in each. On the same structures the error was 0.26 eV (77%) in HSE06-D3(BJ), 0.21 eV (62%) in rev-vdW-DF2, 0.19 eV (57%) in RPBE. An apparent activation energy of sticking is only a rough measure of the saddle's energy from the gas. RPBE has no dispersion term, so can put a state that dispersion binds, as it does a large adsorbed molecule, far too high. The methods' agreement is therefore also counted without it."], "members": [{"member": "at the two atoms of one dimer (bare Ge and bare Ge)", "r²SCAN+rVV10": 1.32, "HSE06-D3(BJ)": 1.44, "rev-vdW-DF2": 1.34, "RPBE": 1.4}, {"member": "at the two atoms of one dimer (bare Ge and bare Sn)", "r²SCAN+rVV10": 1.76, "HSE06-D3(BJ)": 1.89, "rev-vdW-DF2": 1.75, "RPBE": 1.81}], "agreement": {"margin": 0.03, "all methods but RPBE": {"on_each_member's_sign": {"agree": 2, "disagree": 0}, "on_each_pair's_order": {"agree": 1, "disagree": 0}}, "all methods": {"on_each_member's_sign": {"agree": 2, "disagree": 0}, "on_each_pair's_order": {"agree": 1, "disagree": 0}}, "HSE06-D3(BJ) against r²SCAN+rVV10": {"on_each_member's_sign": {"agree": 2, "disagree": 0}, "on_each_pair's_order": {"agree": 1, "disagree": 0}, "mean_difference": 0.125, "mean_absolute_difference_as_percent_of_the_mean_size": 8.1, "mean_absolute_difference_in_changes_between_members_as_percent_of_their_mean_size": 2.3}, "rev-vdW-DF2 against r²SCAN+rVV10": {"on_each_member's_sign": {"agree": 2, "disagree": 0}, "on_each_pair's_order": {"agree": 1, "disagree": 0}, "mean_difference": 0.005, "mean_absolute_difference_as_percent_of_the_mean_size": 1.0, "mean_absolute_difference_in_changes_between_members_as_percent_of_their_mean_size": 6.8}, "RPBE against r²SCAN+rVV10": {"on_each_member's_sign": {"agree": 2, "disagree": 0}, "on_each_pair's_order": {"agree": 1, "disagree": 0}, "mean_difference": 0.065, "mean_absolute_difference_as_percent_of_the_mean_size": 4.2, "mean_absolute_difference_in_changes_between_members_as_percent_of_their_mean_size": 6.8}}}, {"quantity": "the saddle's energy from the gas, in eV", "methods_and_checks": ["Plane-wave PAW DFT on slabs in the DFT code, with no zero-point terms. A learned potential proposed the structures, r²SCAN+rVV10 converged them, and any other method is a single point on those. This sort of step missed our check against measurements. Against 3 measured activation energies of hydrides' and HCl's sticking on Si(001) and Ge(001), with zero-point terms added and the lowest of our mechanisms for each, r²SCAN+rVV10 was off by 0.33 eV on average (98% of their mean size), and too low in each. On the same structures the error was 0.26 eV (77%) in HSE06-D3(BJ), 0.21 eV (62%) in rev-vdW-DF2, 0.19 eV (57%) in RPBE. An apparent activation energy of sticking is only a rough measure of the saddle's energy from the gas. RPBE has no dispersion term, so can put a state that dispersion binds, as it does a large adsorbed molecule, far too high. The methods' agreement is therefore also counted without it."], "members": [{"member": "at the two atoms of one dimer (bare Ge and bare Ge)", "r²SCAN+rVV10": 0.12, "HSE06-D3(BJ)": 0.28, "rev-vdW-DF2": 0.36, "RPBE": 0.77}, {"member": "at the two atoms of one dimer (bare Ge and bare Sn)", "r²SCAN+rVV10": 0.5, "HSE06-D3(BJ)": 0.67, "rev-vdW-DF2": 0.72, "RPBE": 1.15}], "agreement": {"margin": 0.03, "all methods but RPBE": {"on_each_member's_sign": {"agree": 2, "disagree": 0}, "on_each_pair's_order": {"agree": 1, "disagree": 0}}, "all methods": {"on_each_member's_sign": {"agree": 2, "disagree": 0}, "on_each_pair's_order": {"agree": 1, "disagree": 0}}, "HSE06-D3(BJ) against r²SCAN+rVV10": {"on_each_member's_sign": {"agree": 2, "disagree": 0}, "on_each_pair's_order": {"agree": 1, "disagree": 0}, "mean_difference": 0.165, "mean_absolute_difference_as_percent_of_the_mean_size": 53.2, "mean_absolute_difference_in_changes_between_members_as_percent_of_their_mean_size": 2.6}, "rev-vdW-DF2 against r²SCAN+rVV10": {"on_each_member's_sign": {"agree": 2, "disagree": 0}, "on_each_pair's_order": {"agree": 1, "disagree": 0}, "mean_difference": 0.23, "mean_absolute_difference_as_percent_of_the_mean_size": 74.2, "mean_absolute_difference_in_changes_between_members_as_percent_of_their_mean_size": 5.3}, "RPBE against r²SCAN+rVV10": {"on_each_member's_sign": {"agree": 2, "disagree": 0}, "on_each_pair's_order": {"agree": 1, "disagree": 0}, "mean_difference": 0.65, "mean_absolute_difference_as_percent_of_the_mean_size": 209.7, "mean_absolute_difference_in_changes_between_members_as_percent_of_their_mean_size": 0.0}}}, {"quantity": "the adsorption energy, in eV", "methods_and_checks": ["Plane-wave PAW DFT on slabs in the DFT code, with no zero-point terms. A learned potential proposed the structures, r²SCAN+rVV10 converged them, and any other method is a single point on those. This sort of step missed our check against measurements. Against 3 measured activation energies of hydrides' and HCl's sticking on Si(001) and Ge(001), with zero-point terms added and the lowest of our mechanisms for each, r²SCAN+rVV10 was off by 0.33 eV on average (98% of their mean size), and too low in each. On the same structures the error was 0.26 eV (77%) in HSE06-D3(BJ), 0.21 eV (62%) in rev-vdW-DF2, 0.19 eV (57%) in RPBE. An apparent activation energy of sticking is only a rough measure of the saddle's energy from the gas. RPBE has no dispersion term, so can put a state that dispersion binds, as it does a large adsorbed molecule, far too high. The methods' agreement is therefore also counted without it."], "members": [{"member": "at the two atoms of one dimer (bare Ge and bare Ge)", "r²SCAN+rVV10": -1.2, "HSE06-D3(BJ)": -1.16, "rev-vdW-DF2": -0.98, "RPBE": -0.63}, {"member": "at the two atoms of one dimer (bare Ge and bare Sn)", "r²SCAN+rVV10": -1.26, "HSE06-D3(BJ)": -1.22, "rev-vdW-DF2": -1.03, "RPBE": -0.66}], "agreement": {"margin": 0.03, "all methods but RPBE": {"on_each_member's_sign": {"agree": 2, "disagree": 0}, "on_each_pair's_order": {"agree": 1, "disagree": 0}}, "all methods": {"on_each_member's_sign": {"agree": 2, "disagree": 0}, "on_each_pair's_order": {"agree": 0, "disagree": 0, "too_close_to_tell": 1}}, "HSE06-D3(BJ) against r²SCAN+rVV10": {"on_each_member's_sign": {"agree": 2, "disagree": 0}, "on_each_pair's_order": {"agree": 1, "disagree": 0}, "mean_difference": 0.04, "mean_absolute_difference_as_percent_of_the_mean_size": 3.3, "mean_absolute_difference_in_changes_between_members_as_percent_of_their_mean_size": 0.0}, "rev-vdW-DF2 against r²SCAN+rVV10": {"on_each_member's_sign": {"agree": 2, "disagree": 0}, "on_each_pair's_order": {"agree": 1, "disagree": 0}, "mean_difference": 0.225, "mean_absolute_difference_as_percent_of_the_mean_size": 18.3, "mean_absolute_difference_in_changes_between_members_as_percent_of_their_mean_size": 16.7}, "RPBE against r²SCAN+rVV10": {"on_each_member's_sign": {"agree": 2, "disagree": 0}, "on_each_pair's_order": {"agree": 0, "disagree": 0, "too_close_to_tell": 1}, "mean_difference": 0.585, "mean_absolute_difference_as_percent_of_the_mean_size": 47.6, "mean_absolute_difference_in_changes_between_members_as_percent_of_their_mean_size": 50.0}}}, {"quantity": "the reaction energy, in eV", "methods_and_checks": ["Plane-wave PAW DFT on slabs in the DFT code, with no zero-point terms. A learned potential proposed the structures, r²SCAN+rVV10 converged them, and any other method is a single point on those. This sort of step missed our check against measurements. Against 3 measured activation energies of hydrides' and HCl's sticking on Si(001) and Ge(001), with zero-point terms added and the lowest of our mechanisms for each, r²SCAN+rVV10 was off by 0.33 eV on average (98% of their mean size), and too low in each. On the same structures the error was 0.26 eV (77%) in HSE06-D3(BJ), 0.21 eV (62%) in rev-vdW-DF2, 0.19 eV (57%) in RPBE. An apparent activation energy of sticking is only a rough measure of the saddle's energy from the gas. RPBE has no dispersion term, so can put a state that dispersion binds, as it does a large adsorbed molecule, far too high. The methods' agreement is therefore also counted without it."], "members": [{"member": "at the two atoms of one dimer (bare Ge and bare Ge)", "r²SCAN+rVV10": -1.01, "HSE06-D3(BJ)": -0.91, "rev-vdW-DF2": -0.63, "RPBE": -0.31}, {"member": "at the two atoms of one dimer (bare Ge and bare Sn)", "r²SCAN+rVV10": -0.68, "HSE06-D3(BJ)": -0.58, "rev-vdW-DF2": -0.32, "RPBE": 0.03}], "agreement": {"margin": 0.03, "all methods but RPBE": {"on_each_member's_sign": {"agree": 2, "disagree": 0}, "on_each_pair's_order": {"agree": 1, "disagree": 0}}, "all methods": {"on_each_member's_sign": {"agree": 1, "disagree": 0, "too_close_to_tell": 1}, "on_each_pair's_order": {"agree": 1, "disagree": 0}}, "HSE06-D3(BJ) against r²SCAN+rVV10": {"on_each_member's_sign": {"agree": 2, "disagree": 0}, "on_each_pair's_order": {"agree": 1, "disagree": 0}, "mean_difference": 0.1, "mean_absolute_difference_as_percent_of_the_mean_size": 11.8, "mean_absolute_difference_in_changes_between_members_as_percent_of_their_mean_size": 0.0}, "rev-vdW-DF2 against r²SCAN+rVV10": {"on_each_member's_sign": {"agree": 2, "disagree": 0}, "on_each_pair's_order": {"agree": 1, "disagree": 0}, "mean_difference": 0.37, "mean_absolute_difference_as_percent_of_the_mean_size": 43.8, "mean_absolute_difference_in_changes_between_members_as_percent_of_their_mean_size": 6.1}, "RPBE against r²SCAN+rVV10": {"on_each_member's_sign": {"agree": 1, "disagree": 0, "too_close_to_tell": 1}, "on_each_pair's_order": {"agree": 1, "disagree": 0}, "mean_difference": 0.705, "mean_absolute_difference_as_percent_of_the_mean_size": 83.4, "mean_absolute_difference_in_changes_between_members_as_percent_of_their_mean_size": 3.0}}}]}